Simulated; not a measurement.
{"formula": "CsCd4P3", "space_group": "P4/mmm", "property": "band gap", "method": {"name": "HSE06, without phonons or spin–orbit coupling, but for the values that name the coupling", "program": "dft", "known_error": "In our tests on 150 semiconductors to which it gave 1 to 4 eV, HSE06 missed the measured gap by 0.3 eV on average, and was up to about 1 eV too narrow in ionic ones."}, "values": {"band_gap_eV": 1.2, "gap_type": "direct", "valence_top_at": "Γ", "conduction_bottom_at": "Γ", "least_direct_gap_eV": 1.2, "band_gap_with_spin_orbit_eV": 1.19}, "structure": {"cell": {"a": 4.41, "c": 10.55}, "sites": [["Cs", "1a", 0, 0, 0], ["Cd", "4i", 0, 0.5, 0.3379], ["P", "1b", 0, 0, 0.5], ["P", "2h", 0.5, 0.5, 0.205]], "relaxed_in": "r²SCAN+rVV10", "starting_structure": "a calculated one, made by putting other elements into a structure from the Materials Project or the Crystallography Open Database and relaxing it with the learned potential PET-OMat"}, "ground_state": {"method": "r²SCAN+rVV10", "program": "dft", "energy_above_hull_meV_per_atom": 4, "band_gap_eV": 0.79, "magnetic_order": "none"}, "notes_on_the_results": {"notes": ["The gap with spin–orbit coupling is HSE06's, less the 0.01 eV that the coupling takes from the gap in r²SCAN on this structure."]}, "run_times": {"this_property": ["HSE06 single point with band energies (8 atoms, 72 k-points, bands at 1 k-point): 9 s on 16 vCPUs (AMD EPYC).", "r²SCAN single point, 2 runs (8 atoms): 8 s (75 k-points) and 17 s (196 k-points) on 4 vCPUs (Intel Xeon).", "r²SCAN single point with band energies, 2 runs (8 atoms, 100 k-points): 6 s (bands at 4 k-points) and 9 s (bands at 72 k-points) on 4 vCPUs.", "r²SCAN+SOC single point with band energies (8 atoms, 72 k-points, with a search for the band edges over many further k-points): 12 s on 16 vCPUs (Intel Xeon).", "Together these used 8.3 vCPU-minutes.", "Of these, the runs added for a study of the band edges with spin–orbit coupling (methods run: r²SCAN, r²SCAN+SOC) used 5.9 vCPU-minutes.", "A calculation may also rest on runs that weren't added for it."]}}